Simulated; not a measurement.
{"formula": "MgTiO3", "space_group": "R-3", "property": "the elastic constants, and the bulk, shear and Young's moduli, in a hybrid", "method": {"name": "small strains in a hybrid, starting from the crystal as relaxed in PBE0", "program": "dft", "run_in": "PBE0", "as_run": ["The DFT code strained the relaxed crystal in PBE0. Its stresses are corrected for a coarse k-mesh by runs of r²SCAN."], "in_general": "The crystal is strained slightly along each independent direction, in the hybrid that relaxed it and its own magnetic order. Each cell's atoms are relaxed on a coarse k-mesh, and r²SCAN's change of stress on a fine one corrects for that, except in a magnetic or correlated insulator, or where a strain nearly closes r²SCAN's gap. The moduli are Hill's means at 0 K. The DFT code relaxes the crystal and each strained cell's atoms, and gives the stresses. Our own scripts combine them and fit the constants."}, "notes": ["The DFT code strained the relaxed crystal in PBE0. Its stresses are corrected for a coarse k-mesh by runs of r²SCAN."], "values": {"bulk_modulus_in_GPa": 181, "shear_modulus_in_GPa": 96, "Young's_modulus_in_GPa": 244}, "structure": {"cell": {"a": 5.043, "c": 13.87}, "sites": [["Mg", "6c", 0, 0, 0.1448], ["Ti", "6c", 0, 0, 0.3555], ["O", "18f", 0.0172, 0.3726, 0.9205]], "relaxed_in": "PBE0", "starting_structure": "a measured one from the Crystallography Open Database"}, "notes_on_the_results": {"notes": ["Elastic constants in GPa (atoms relaxed under strains of about 1%, x along a and y in the plane of a and b): C₁₁ = 353, C₁₂ = 149, C₁₃ = 89.9, C₃₃ = 287, C₄₄ = 83.8, C₁₄ = 17.0, C₁₅ = 4.6.", "A polycrystal, by Hill's mean: bulk modulus 181 GPa, shear modulus 95.7 GPa, Young's modulus 244 GPa, Poisson's ratio 0.28.", "Held at the hybrid's lattice and not its own, and with its atoms relaxed, r²SCAN gives a bulk modulus of 183 GPa and a shear modulus of 96.1 GPa."]}, "run_times": {"this_calculation": ["r²SCAN relaxation in a fixed cell for the elastic constants, 5 runs (10 atoms, 6×6×6 k-mesh): from 13 s to 40 s (both of those: 5 steps) on 16 vCPUs, summing to 1.8 min.", "PBE0 relaxation in a fixed cell for the elastic constants, 4 runs (10 atoms, 3×3×3 k-mesh): from 42 s to 57 s (both of those: 4 steps) on 16 vCPUs, summing to 3.2 min.", "r²SCAN single point for the elastic constants, 8 runs (10 atoms): from 5 s (3×3×3 k-mesh) to 21 s (6×6×6 k-mesh) on 4 vCPUs (AMD EPYC), summing to 99 s.", "Together these used 87 vCPU-minutes."]}}